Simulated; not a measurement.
{"formula": "Sc6MgFe2", "space_group": "Immm", "property": "orbital make-up of the electronic states", "method": {"name": "r²SCAN, with Löwdin's projections of the states", "program": "our DFT code", "known_error": "In our tests on 61 crystals, our DFT code and VASP agreed within 0.05 eV on a centre and 1 point on a share nine times in ten, but another choice of orbitals often changes a share by 10 to 60% of itself, and typically moves a centre by 0.1 eV, or by 0.3 for an early metal's d and 0.7 for a metal's p."}, "notes": ["Our DFT code projects the states on free atoms' orbitals, made orthogonal by Löwdin's method, and our own script averages over energy, so counts and shares are approximate.", "A shell's centre is the mean energy of the middle 80% of its filled states, over all its element's atoms, and its marks are the means around their 10% and 90% points. Its count includes its share of the bonds, so a formally empty shell has one too.", "Energies are from the Fermi level, and states are counted down to −12 eV, or −17 for Sc 3d. A shell may have gaps between its marks, so its centre is a mean and needn't be a level. Weight in a distant band can pull a mark far out, and the centre too.", "Densities of states are of both spins, and are converged to about 5%, except beside narrow peaks and in dips. Those at the Fermi level are averaged over about 0.1 eV, so beside a steep edge they take in its tail.", "The rest of the states lies in shells that aren't named, such as most elements' outer s, or in no orbital, as between the atoms. Most metals' empty p shells aren't projected on, so their neighbours' counts and shares take in part of that weight.", "The d shell of Sc is wide enough to take in part of the neighbours' states, so its weight in the filled states and at the Fermi level can be too high.", "The remaining notes are on the crystal's structure and ground state.", "r²SCAN puts the magnetic metals Cr, Fe and Co too low in energy beside many of their compounds, so one that has been made can seem unstable, most of all where that element is among its competing phases.", "r²SCAN can give a metal moments that are too large, or that the real one lacks, and can choose the wrong order."], "caution": "The crystal's structure or ground state is in some doubt; see the notes after the results.", "structure": {"cell": {"a": 8.911, "b": 8.928, "c": 9.643}, "sites": [["Sc", "8l", 0, 0.2116, 0.2356], ["Sc", "8m", 0.295, 0, 0.31], ["Sc", "8n", 0.2861, 0.1884, 0], ["Mg", "2a", 0, 0, 0], ["Mg", "2c", 0.5, 0.5, 0], ["Fe", "4g", 0, 0.3719, 0], ["Fe", "4j", 0.5, 0, 0.114]], "relaxed_in": "r²SCAN", "starting_structure": "a calculated one from the Alexandria database"}, "values": {"filled_shells": {"Sc 3d": {"electrons_per_atom": 1.9, "centre_eV": -1.16, "lower_mark_eV": -2.8, "upper_mark_eV": -0.2}, "Fe 3d": {"electrons_per_atom": 6.9, "centre_eV": -2.32, "lower_mark_eV": -3.6, "upper_mark_eV": -0.8}}, "states_at_the_fermi_level_per_eV_per_atom": 1.07, "mean_states_per_eV_per_atom_in_ranges_from_the_fermi_level": {"−1.5 to 0 eV": 1.02, "−0.3 to 0 eV": 1.16, "0 to 0.3 eV": 0.98, "0 to 1.5 eV": 1.33}, "shares_at_the_fermi_level_percent": {"Sc 3d": 67, "Fe 3d": 12, "the rest": 20}, "states_at_the_fermi_level_per_eV_per_atom_of_its_element": {"Sc 3d": 1.08, "Fe 3d": 0.59}}, "ground_state": {"method": "r²SCAN", "program": "our DFT code", "energy_above_hull_meV_per_atom": 73, "magnetic_order": "ferromagnetic"}, "notes_on_the_results": {"notes": ["Within 1.5 eV of the Fermi level the density of states, per eV and atom and averaged over about 0.1 eV, is highest (1.77) at +1.25 eV. Within 1.5 eV of the Fermi level it is lowest (0.83) at the lower end of that range.", "The remaining notes are on the crystal's structure and ground state.", "The crystal's relaxation moved far from the starting structure."]}, "run_times": {"this_property": ["Our DFT code, r²SCAN single point with density of states (18 atoms, 6×6×6 k-mesh, 11×11×11 k-mesh for the density of states, spin-polarised): 3.2 min on 16 vCPUs (AMD EPYC)."]}}